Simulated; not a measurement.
{"reaction": "Hf(OH)4 → Hf(OH)3 + OH", "what": "Loss of OH from tetrahydroxohafnium as a radical, in the gas", "ligands": {"OH": "hydroxo"}, "about": "Each species is calculated as one uncharged molecule in vacuum, in its lowest form found, whatever its form in a real solid, liquid or vapour. Molecules are chosen to fill series, and some have never been made.", "series": ["Loss of OH from M(OH)4 as a radical, in the gas", "Loss of X from Hf(OH)3X as a radical, in the gas", "Loss of X from HfX4 as a radical, in the gas", "Loss of OH from Hf(OH)3Z as a radical, in the gas", "Loss of OH from Hf(OH)Z3 as a radical, in the gas", "Loss of OH from Hf(OH)ₙF₄₋ₙ as a radical, in the gas", "Loss of OH from Hf(OH)ₙ(NMe2)₄₋ₙ as a radical, in the gas", "Loss of OH from Hf(OH)ₙCl₄₋ₙ as a radical, in the gas", "Loss of OH from Hf(OH)ₙCp₄₋ₙ as a radical, in the gas", "Loss of OH from Hf(OH)ₙ as a radical, in the gas"], "method": {"program": "The DFT code, in Gaussian basis sets, with all electrons and scalar relativity (X2C).", "structures": "Shapes, conformers and spins were searched with the learned potential OrbMol-v2. The lowest few of each spin were then relaxed in PBE0-D3(BJ), which also gave the harmonic vibrations. That used x2c-TZVPPall on C and H, and the energies' basis on other atoms.", "energies": "Single points on those structures, each with a search for lower electronic states, in x2c-TZVPPall (quadruple zeta from K on) with added diffuse functions, and with no counterpoise correction. Open shells are unrestricted, and so is a singlet where that lowers it. Each species has the spin that is lowest in ωB97M-V, which is the main method. ωB97M(2) is a double hybrid. Its second-order term can fail badly for a partly filled d shell, above all in the first row.", "CCSD(T)": "On restricted Hartree–Fock orbitals, in x2c-TZVPPall, plus MP2's change on going to x2c-QZVPPall with added diffuse functions. Hf to Hg instead have cc-pwCVTZ-PP and cc-pwCVQZ-PP, with core potentials. The valence is correlated, with any shells just under it, and the rest is frozen. It isn't extrapolated to a complete basis.", "thermal_terms": "An ideal gas at 1 bar, of rigid rotors with PBE0-D3(BJ)'s unscaled harmonic vibrations. The entropy of modes under about 100 cm⁻¹ is damped by Grimme's formula. Only one conformer counts, so entropies and free energies of floppy molecules are rough. All the methods share these terms, and the spin–orbit shift.", "charges_and_bond_orders": "Intrinsic charges and spin populations come from the DFT code's own form of intrinsic atomic orbitals, and bond orders are Wiberg–Mayer indices in similar orbitals.", "spin_orbit_coupling": "Its shift is that of self-consistent two-component PBE0, in a triple-zeta basis with spin–orbit core potentials on heavy atoms. A light degenerate radical has its first-order lowering instead, and a free F, Cl or Br atom has its hydride's shift plus that lowering (an atom's from the DFT code's built-in PBE atom)."}, "check_against_measurements": "This reaction counts as unchecked, as the check had too few cases like it. On 30 measured transition metals' bond enthalpies (nearly all to F, Cl or methyl, and none of them to Zr or Hf), ωB97M-V is off by a mean of 18 kJ/mol (4.8%), and passes the marks that were set beforehand.", "check_of_the_search": "Of 139 random reactions that were searched again, with 2.5 times the effort and other random starts, 0 of 263 species and 2 of 32 saddles came out over 4 kJ/mol lower. The largest fall in a barrier was 41 kJ/mol (13%). The reaction enthalpies moved by a mean of 0.1 kJ/mol (0.04%). That leaves out 1 whose repeat hadn't ended.", "products_less_reactants": {"enthalpy_at_298_K_kJ_per_mol": {"ωB97M-V": 539.6, "PBE0-D3(BJ)": 521.2, "r²SCAN-D4": 524.1, "ωB97M(2)": 537.1, "CCSD(T)": 543.1}, "agreement": "The 5 values agree on its sign. They span 22 kJ/mol, or 4% of ωB97M-V's.", "its_parts_kJ_per_mol": {"ωB97M-V electronic energy": 546.9, "spin–orbit shift": -0.9, "PBE0-D3(BJ) zero-point energy": -7.7, "heating to 298 K": 1.3}, "PBE0-D3(BJ)_entropy_at_298_K_J_per_mol_K": 128, "ωB97M-V_Gibbs_energy_at_1_bar_kJ_per_mol": {"298 K": 501, "500 K": 475, "700 K": 450}, "D3(BJ)_dispersion's_part_of_PBE0's_value_kJ_per_mol": 3.7}, "the_broken_bond_in_PBE0-D3(BJ)": {"ligand": "OH", "distances_Å": {"Hf–O": 1.926}, "bond_order": 0.98, "relaxed_force_constant_N_per_m": 300, "ligand's_intrinsic_charge_e": -0.42, "ligand's_Bader_charge_e": -0.68, "electronic_energy_to_part_the_unrelaxed_fragments_kJ_per_mol": 556, "their_relaxation_afterwards_kJ_per_mol": {"the rest": -27, "the ligand": -1}}, "ceilings_on_the_rate": {"method": "A rough ceiling, as no path was searched: the equilibrium constant, times the rate at which the two products would rejoin if every collision of hard spheres 5 Å across did so, and at most kT/h. A barrier to rejoining, a change of spin or the need to line up makes the real rate lower, perhaps by powers of ten. It's the forward rate alone, in the high-pressure limit, so a small molecule at a reactor's pressure can be far slower, and a surface far faster. The rates aren't checked against measurements, and an error of 10 kJ/mol changes one 8-fold at 300 °C. The methods share their entropies, whose error can be tenfold too, and isn't in the spread.", "200 °C": {"log10_of_the_rate_per_s": {"ωB97M-V": -42.9, "PBE0-D3(BJ)": -40.8, "r²SCAN-D4": -41.2, "ωB97M(2)": -42.6, "CCSD(T)": -43.3}, "spread_across_methods_in_powers_of_ten": 2.4, "in_ωB97M-V": {"set_by": "the products' parting", "ΔH_kJ_per_mol": 538, "log10_of_the_prefactor_of_exp(−ΔH/RT)_per_s": 16.5}}, "300 °C": {"log10_of_the_rate_per_s": {"ωB97M-V": -32.5, "PBE0-D3(BJ)": -30.8, "r²SCAN-D4": -31.1, "ωB97M(2)": -32.3, "CCSD(T)": -32.8}, "spread_across_methods_in_powers_of_ten": 2.0, "in_ωB97M-V": {"set_by": "the products' parting", "ΔH_kJ_per_mol": 537, "log10_of_the_prefactor_of_exp(−ΔH/RT)_per_s": 16.4}}, "400 °C": {"log10_of_the_rate_per_s": {"ωB97M-V": -25.3, "PBE0-D3(BJ)": -23.8, "r²SCAN-D4": -24.1, "ωB97M(2)": -25.1, "CCSD(T)": -25.5}, "spread_across_methods_in_powers_of_ten": 1.7, "in_ωB97M-V": {"set_by": "the products' parting", "ΔH_kJ_per_mol": 536, "log10_of_the_prefactor_of_exp(−ΔH/RT)_per_s": 16.3}}}, "species": [{"species": "Hf(OH)4", "name": "tetrahydroxohafnium", "formula": "H4HfO4", "spin": "singlet", "starts_relaxed": {"by the learned potential": 32, "by DFT, until clearly higher": 1}, "in_PBE0-D3(BJ)": {"bonds_to_the_centre": [{"ligand": "OH", "count": 4, "distances_Å": {"Hf–O": 1.926}, "bond_order": 0.98, "relaxed_force_constant_N_per_m": 300, "ligand's_intrinsic_charge_e": -0.42}], "angles_degrees": {"O–Hf–O": [109, 110]}, "centre's_charge_e": {"intrinsic": 1.66, "Bader": 2.73}, "dipole_moment_D": 0.01, "highest_filled_level_eV": -8.64, "orbital_gap_eV": 8.15, "zero_point_energy_kJ_per_mol": 127.1, "entropy_at_298_K_J_per_mol_K": 417, "strongest_harmonic_infrared_bands_[cm⁻¹,km/mol]": [[119, 289], [208, 177], [278, 582], [672, 488], [4024, 729]], "atoms_Å": "Hf 0.000 0.000 0.000; O 0.338 -0.557 -1.812; H 0.394 -1.246 -2.465; O 1.673 0.348 0.888; H 2.307 0.968 1.231; O -1.067 1.604 -0.009; H -1.637 2.209 -0.470; O -0.944 -1.395 0.935; H -1.059 -1.931 1.711"}}, {"species": "Hf(OH)3", "name": "trihydroxohafnium", "formula": "H3HfO3", "spin": "doublet", "⟨S²⟩_in_ωB97M-V": 0.751, "starts_relaxed": {"by the learned potential": 32, "by DFT, until clearly higher": 5}, "in_PBE0-D3(BJ)": {"bonds_to_the_centre": [{"ligand": "OH", "count": 3, "distances_Å": {"Hf–O": 1.916}, "bond_order": 1.03, "relaxed_force_constant_N_per_m": 347, "ligand's_intrinsic_charge_e": -0.4}], "angles_degrees": {"O–Hf–O": [120]}, "centre's_charge_e": {"intrinsic": 1.21, "Bader": 2.12}, "centre's_intrinsic_spin_population": 1.03, "dipole_moment_D": 0.01, "highest_filled_level_eV": -4.64, "orbital_gap_eV": 3.21, "zero_point_energy_kJ_per_mol": 96.9, "entropy_at_298_K_J_per_mol_K": 362, "strongest_harmonic_infrared_bands_[cm⁻¹,km/mol]": [[151, 26], [271, 439], [328, 228], [680, 319], [4022, 566]], "atoms_Å": "Hf 0.000 0.000 0.000; O -0.170 -1.172 1.506; H -0.482 -1.474 2.352; O 1.139 -0.480 -1.464; H 1.747 -1.013 -1.964; O -0.974 1.650 -0.043; H -1.268 2.484 -0.390"}}, {"species": "OH", "name": "hydroxyl radical", "formula": "HO", "smiles": "[OH]", "spin": "doublet", "⟨S²⟩_in_ωB97M-V": 0.753}], "run_times": ["search over shapes, conformers and spins, with the learned potential OrbMol-v2, 3 runs (2 to 9 atoms): 14 to 42 s each on 4 vCPUs (AMD EPYC, Intel Xeon).", "PBE0-D3(BJ) relaxations and vibrations, in the DFT code, 3 runs (2 to 9 atoms): 5 to 889 s each on 4 vCPUs (AMD EPYC).", "single points in four functionals, with PBE0's charges and bond orders, in the DFT code, 3 runs (2 to 9 atoms): 8 to 158 s each on 4 vCPUs (AMD EPYC).", "PBE0 single points without and with spin–orbit coupling, in the DFT code, 3 runs (2 to 9 atoms): 4 to 45 s each on 4 vCPUs (AMD EPYC).", "CCSD(T) in a triple-zeta basis, and MP2 in a quadruple-zeta one, in the DFT code (9 atoms): 56 s on 16 vCPUs (AMD EPYC).", "CCSD(T) in a triple-zeta basis, and MP2 in a quadruple-zeta one, in the DFT code (7 atoms): 176 s on 8 vCPUs (AMD EPYC).", "CCSD(T) in a triple-zeta basis, and MP2 in a quadruple-zeta one, in the DFT code (2 atoms): 3 s on 4 vCPUs (AMD EPYC).", "PBE0-D3(BJ) single points of the two unrelaxed fragments, in the DFT code (7 atoms): 16 s on 4 vCPUs (AMD EPYC)."]}